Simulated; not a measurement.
{"formula": "TaMoMn4", "space_group": "F-43m", "property": "electric field gradients and quadrupole couplings", "method": {"name": "r²SCAN", "program": "dft", "known_error": "In our tests on 74 crystals, none a known magnet or with a U, 83 quadrupole couplings lay typically 10% from the measured ones, but small ones can be far off, and in four salts with nearly degenerate d orbitals Fe's Mössbauer splittings were mostly 1.6 to 3 times too large."}, "notes": ["The gradients are for atoms at rest. Vzz is the tensor's principal value of largest size. A coupling is the size of eQVzz/h, for the isotope's tabulated quadrupole moment Q (Stone, IAEA, INDC(NDS)-0833, 2021).", "Spin–orbit coupling is left out, which can move the gradients at and beside Ta. In our tests it moved some heavy elements' by next to nothing, and Bi's in Bi₂Se₃ by over half.", "The gradients are those of the magnetic state, whose order, uneven filling of the orbitals or slight distortion can give a site a gradient or an asymmetry that the structure's symmetry forbids. Where it makes a site's atoms differ, the largest is given. An NQR line leaves out the hyperfine field of that order, which would split it.", "The remaining notes are on the crystal's structure and ground state.", "r²SCAN can give a metal moments that are too large, or that the real one lacks, and can choose the wrong order."], "caution": "Some of these results are doubtful; see the notes after them.", "values": {"sites": {"Ta": {"Vzz_1e21_V_per_m2": 2.27, "asymmetry": 0.31, "isotope": "181Ta", "quadrupole_coupling_size_MHz": 174, "highest_NQR_line_MHz": 36.9}, "Mo": {"Vzz_1e21_V_per_m2": 3.37, "asymmetry": 0.05, "isotope": "95Mo", "quadrupole_coupling_size_MHz": 1.79, "highest_NQR_line_MHz": 0.537}, "Mn": {"Vzz_1e21_V_per_m2": 1.23, "asymmetry": 0.38, "Vzz_axis": "at 89° to its shortest bond (to Mn)", "isotope": "55Mn", "quadrupole_coupling_size_MHz": 9.8, "highest_NQR_line_MHz": 2.86}}}, "structure": {"cell": {"a": 6.964}, "sites": [["Ta", "4a", 0, 0, 0], ["Mo", "4c", 0.25, 0.25, 0.25], ["Mn", "16e", 0.6251, 0.6251, 0.6251]], "relaxed_in": "r²SCAN", "starting_structure": "a calculated one from the Alexandria database"}, "ground_state": {"method": "r²SCAN", "program": "dft", "energy_above_hull_meV_per_atom": 110, "magnetic_order": "antiferromagnetic"}, "notes_on_the_results": {"notes": ["By Löwdin's projections, Mn's d orbitals hold 5.71 electrons, and dxy + dx²−y² − (dxz + dyz)/2 − dz² is +0.05, with z along the axis of Vzz. These counts move charge from anions to cations, so they compare only between sites with like neighbours, and to about 0.03 electron. A positive imbalance makes Vzz more positive, but uneven p orbitals, which aren't counted, often outweigh it.", "At Ta and Mo, a coarser mesh of k-points may change the gradient by up to a quarter, or by 0.04 × 10²¹ V/m² where it is small.", "The remaining notes are on the crystal's structure and ground state.", "In its magnetic order, a distortion strains the crystal by up to 0.3% and shifts atoms by up to 0.06 Å, which is averaged out in the structure that is given."]}, "run_times": {"this_property": ["r²SCAN single point with electric field gradients, 2 runs (12 atoms, spin-polarised): 58 s (500 k-points) and 61 s (1,134 k-points) on 16 vCPUs (Intel Xeon).", "r²SCAN single point (12 atoms, 500 k-points, spin-polarised): 1.8 min on 16 vCPUs (Intel Xeon).", "Together these used 61 vCPU-minutes."]}}